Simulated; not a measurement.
{"formula": "Pd2ZrGa", "space_group": "Fm-3m", "property": "relaxed structure and ground state", "method": {"name": "PBE", "program": "dft", "in_general": "The crystal is relaxed with density functional theory in a plane-wave PAW code, using PBE, a GGA functional, with spin. DFT starts from a learned potential's guess (PET-MAD or PET-OMat) where that lies near the starting structure, and from the starting structure too where the guess goes far. A few collinear magnetic orders are tried wherever a moment survives, and the relaxation keeps the starting symmetry unless such an order lowers it. All this is at 0 K, for perfectly ordered crystals, without zero-point energy, spin–orbit coupling, a Hubbard U or long-range dispersion forces."}, "structure": {"cell": {"a": 6.458}, "sites": [["Pd", "8c", 0.25, 0.25, 0.25], ["Zr", "4a", 0, 0, 0], ["Ga", "4b", 0.5, 0.5, 0.5]], "relaxed_in": "PBE", "starting_structure": "a calculated one from the Materials Cloud three-dimensional crystals database, as copied in the data set Massive Atomic Diversity", "before_relaxation": {"space_group": "Fm-3m", "cell": {"a": 6.366}, "sites": [["Pd", "8c", 0.25, 0.25, 0.25], ["Zr", "4a", 0, 0, 0], ["Ga", "4b", 0.5, 0.5, 0.5]]}}, "values": {"volume_Å3_per_atom": 16.84, "density_g_per_cm3": 9.22, "formation_energy_eV_per_atom": -0.724, "band_gap_eV": 0.0, "magnetic_order": "none"}, "notes_on_the_results": {"notes": ["Relaxed Pd₂ZrGa: space group Fm-3m, 4 atoms in the primitive cell, 16.84 Å³ per atom, 9.22 g/cm³", "Neighbours: Pd has 4 Zr at 2.80 Å, 4 Ga at 2.80 Å and 6 Pd at 3.23 Å. Zr has 8 Pd at 2.80 Å and 6 Ga at 3.23 Å. Ga has 8 Pd at 2.80 Å and 6 Zr at 3.23 Å.", "Formation energy: −0.724 eV per atom, from fcc Pd (space group Fm-3m), hcp Zr (space group P6_3/mmc) and α-Ga (space group Cmce).", "Magnetism: no moments. No lower state came from starting with parallel or opposed spins.", "Band gap (PBE): none, so it is a metal. The density of states at the Fermi level, averaged over about 0.1 eV, is 0.70 per eV per atom."]}, "run_times": {"this_calculation": ["PBE single point, 7 runs: from 2 s (4 atoms, 8×8×8 k-mesh, spin-polarised, light settings) to 5 s (8 atoms, 256 k-points, spin-polarised, light settings) on 4 vCPUs (AMD EPYC), summing to 24 s.", "PBE relaxation, 2 runs (4 atoms): 3 s (8×8×8 k-mesh, 4 steps) and 5 s (15×15×15 k-mesh, 2 steps) on 4 vCPUs (AMD EPYC).", "PBE single point with band energies (4 atoms, 9×9×9 k-mesh, bands at 132 k-points): 4 s on 4 vCPUs (AMD EPYC).", "Together these used 2.4 vCPU-minutes."]}}